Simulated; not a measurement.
{"formula": "ZnCN2", "space_group": "I-42d", "property": "point defect", "of": {"defect": "N vacancy"}, "method": {"name": "HSE06 supercell at one k-point, with the atoms relaxed from where r²SCAN left them after a search in PBEsol, and corrected for its size, with r²SCAN's changes of energy in a larger supercell of 160 atoms", "program": "VASP 6.6.1, with our DFT code for the band gap and the permittivities, and pydefect 0.10.1 for the correction", "known_error": "Seven anion vacancies' levels were 0.5 eV from measured ones on average; those tests had no larger supercell and no relaxation in the hybrid."}, "notes": ["Charges from +3 to −3 were calculated, in a supercell of 64 atoms whose images lie 10.3 Å apart. There, at one mean-value k-point, away from Γ, VASP relaxed twelve defect structures with PBEsol, and then, with r²SCAN, the best at each charge that the defect held. A relaxation stops, often at its first step in the second functional, once it is predicted to gain under 4 meV more in the first or 8 meV in the second, and that gain is counted. One that runs out of steps may have up to 50 meV left. The size correction (after Kumagai and Oba) uses a static permittivity of 5.7 to 8.7 by axis.", "The remaining notes are on the crystal's structure and ground state.", "The gap in r²SCAN is typically 20 to 30% too narrow, by our tests."], "caution": "Some of these results are doubtful; see the notes after them.", "structure": {"cell": {"a": 8.786, "c": 5.411}, "sites": [["Zn", "8d", 0.0464, 0.25, 0.125], ["C", "8d", 0.5685, 0.25, 0.125], ["N", "16e", 0.0723, 0.6912, 0.4202]], "relaxed_in": "r²SCAN", "starting_structure": "a measured one from the Crystallography Open Database"}, "values": {"host_band_gap_eV": 4.92, "stable_charges": [1, 0, -1], "transition_levels": [{"charges": "+1/0", "above_valence_band_eV": 3.31, "below_conduction_band_eV": 1.61}, {"charges": "0/-1", "above_valence_band_eV": 3.4, "below_conduction_band_eV": 1.52}], "capture_of_a_carrier": {"charge_before": 0, "captures": "hole", "zero_phonon_line_eV": 3.31, "relaxation_energy_eV": 1.13, "mean_phonon_energy_meV": 125, "huang_rhys_factor": null, "classical_barrier_to_nonradiative_capture_eV": 1.05, "emission_peak_if_radiative_eV": 2.18, "emission_width_at_300_K_eV": 0.89}}, "ground_state": {"method": "r²SCAN", "program": "our DFT code", "energy_above_hull_meV_per_atom": 0, "magnetic_order": "none"}, "notes_on_the_results": {"notes": ["VASP then relaxed the perfect cell and five of the defect's structures in HSE06, on the same lattice. The perfect cell's atoms moved by up to 0.01 Å, which gained 0.06 eV, and the defect's structures were given the same moves beforehand. The valence-band top is the perfect cell's highest level, moved by r²SCAN's step from its k-point to the true top. The gap of 4.92 eV is HSE06's by our DFT code on r²SCAN's structure, plus the 0.02 eV by which relaxing widened it at the cell's k-point.", "With r²SCAN, VASP also relaxed the states that are stable or nearly so in a larger supercell, of 160 atoms whose images lie 13.6 Å apart, and corrected them likewise. That changed their energies by +0.10 eV at +1, −0.05 eV at 0, +0.02 eV at −1 and +0.10 eV at −2. HSE06 wasn't run in that cell, and its energies at those charges are given the same changes.", "As the Fermi level rises through the gap, the defect's charge goes from +1 to 0, then −1. (+1/0) lies 3.31 eV above the valence-band top and 1.61 eV below the conduction-band bottom. (0/−1) lies 3.40 eV above the valence-band top and 1.52 eV below the conduction-band bottom.", "Counting from the valence-band top, the study from r²SCAN's energies, in HSE06's gap of 4.90 eV on r²SCAN's structure, has (+1/0) at 3.15 eV; (0/−1) at 3.31 eV; (−1/−2) at 4.75 eV.", "At a charge of +1, its nearest C (at first 1.22 Å away) moves about 0.3 Å inwards. At a charge of 0, with one unpaired electron and 44% of the atoms' spin on one N, its nearest C (at first 1.22 Å away) moves about 0.7 Å inwards. At a charge of −1, its nearest C (at first 1.22 Å away) moves about 0.5 Å outwards.", "The defect's own relaxation in HSE06 gained 0.02 eV at +1, 0.02 eV at 0, 0.06 eV at −1, 0.03 eV at −2 and 0.03 eV at −3.", "At a charge of 0 the defect can capture a hole from the valence-band top, which frees 3.31 eV. The atoms then move, by 6.1 amu^½ Å in mass-weighted distance, and give 1.13 eV to phonons, so the emission peaks at 2.18 eV. Of that relaxation, 0.34 eV is the correction for the cell's size, mostly for the ions' polarisation beyond it. The motion and its forces are only those within the cell. By the forces that set off that motion, the phonons' mean energy is 125 meV, and so the Huang–Rhys factor is 9.1. That makes the band 0.88 eV wide at half its height in the cold, and 0.89 eV at 300 K. The two states' parabolas cross 1.1 eV up, which is the classical barrier to capture without light. Any error in HSE06's gap passes into these energies. Stiff modes rule the phonons' mean energy, and far softer ones the atoms' motion, so that Huang–Rhys factor can't be trusted. In our one test, HSE06 put the emission of C in GaN 0.6 eV too low.", "The charge 0 is stable by only 0.04 eV, which is within this method's error, so it may not be stable at all. HSE06 often makes so wide a gap too narrow, by a few tenths of an eV or, in the widest, by over 2 eV, so levels may lie further from one edge or both than is given, and one just inside the true gap may be missed.", "The remaining notes are on the crystal's structure and ground state.", "Learned potentials relaxed some other structures of this formula and put them higher, and DFT didn't calculate them, so one may still be lower."]}, "run_times": {"this_property": ["Our DFT code, r²SCAN single point (16 atoms, 45 k-points): 4 s on 4 vCPUs (AMD EPYC).", "Our DFT code, HSE06 single point with band energies (16 atoms, 45 k-points, bands at 4 k-points): 52 s on 16 vCPUs (AMD EPYC).", "Our DFT code, r²SCAN single point with band energies (16 atoms, 6×6×6 k-mesh, bands at 4 k-points): 13 s on 4 vCPUs (AMD EPYC).", "Our DFT code, r²SCAN DFPT Γ-point phonons, permittivity and Born charges with their ground state (16 atoms, 45 k-points, further k-points of its own for the field's response): 22 s on 16 vCPUs (AMD EPYC).", "pydefect, finite-size charge corrections, 22 runs: 2 to 3 s each on 4 vCPUs, summing to 54 s.", "Its runs, timed or not, include those on the perfect crystal, and the semilocal search for the defect's structures."]}}